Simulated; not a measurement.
{"formula": "Rb2Eu(CO3)2", "space_group": "R-3m", "property": "orbital make-up of the electronic states", "method": {"name": "r²SCAN, with Löwdin's projections of the states", "program": "our DFT code", "known_error": "In our tests on 61 crystals, our DFT code and VASP agreed within 0.05 eV on a centre and 1 point on a share nine times in ten, but another choice of orbitals often changes a share by 10 to 60% of itself, and typically moves a centre by 0.1 eV, or by 0.3 for an early metal's d and 0.7 for a metal's p."}, "notes": ["Our DFT code projects the states on free atoms' orbitals, made orthogonal by Löwdin's method, and our own script averages over energy, so counts and shares are approximate.", "A shell's centre is the mean energy of the middle 80% of its filled states, over all its element's atoms, and its marks are the means around their 10% and 90% points. Its count includes its share of the bonds, so a formally empty shell has one too.", "Energies are from the valence-band top, and states are counted down to −12 eV, or −17 for Rb 4p. A shell may have gaps between its marks, so its centre is a mean and needn't be a level. Weight in a distant band can pull a mark far out, and the centre too.", "The shares of the highest filled and the lowest empty state are means over any states that are degenerate with them. Those within 0.3 eV can differ, since a flatter band nearby can outweigh that state.", "The d shell of Eu is wide enough to take in part of the neighbours' states, so its weight in the filled states can be too high.", "These states are calculated without spin–orbit coupling, which would split Eu 4f and Rb 4p.", "The remaining notes are on the crystal's structure and ground state.", "r²SCAN can make the volume of a compound of divalent Eu 5% too small.", "r²SCAN puts europium's filled 4f states too high, so the real gap may be much wider than r²SCAN's.", "r²SCAN can choose the wrong magnetic order, or give one to a crystal that really has none."], "caution": "Some of these results are doubtful; see the notes after them.", "structure": {"cell": {"a": 5.604, "c": 19.13}, "sites": [["Rb", "6c", 0, 0, 0.2081], ["Eu", "3a", 0, 0, 0], ["C", "6c", 0, 0, 0.4126], ["O", "18h", 0.133, 0.867, 0.5872]], "relaxed_in": "r²SCAN", "starting_structure": "a calculated one, made by putting other elements into a structure from the Materials Project or the Crystallography Open Database and relaxing it with the learned potential PET-OMat"}, "values": {"filled_shells": {"Rb 4p": {"electrons_per_atom": 6.0, "centre_eV": -13.42, "lower_mark_eV": -13.7, "upper_mark_eV": -12.9}, "Eu 5d": {"electrons_per_atom": 0.8, "centre_eV": -7.78, "lower_mark_eV": -11.6, "upper_mark_eV": -5.0}, "Eu 4f": {"electrons_per_atom": 7.0, "centre_eV": -0.09, "lower_mark_eV": -0.2, "upper_mark_eV": 0.0}, "C 2p": {"electrons_per_atom": 1.4, "centre_eV": -9.77, "lower_mark_eV": -10.1, "upper_mark_eV": -9.3}, "O 2p": {"electrons_per_atom": 4.7, "centre_eV": -6.87, "lower_mark_eV": -10.6, "upper_mark_eV": -4.6}}, "shares_within_0.3_eV_of_the_valence_band_top_percent": {"Eu 4f": 98, "O 2p": 1}, "shares_within_0.3_eV_of_the_conduction_band_bottom_percent": {"Eu 5d": 34, "C 2p": 9, "O 2p": 2, "the rest": 55}, "shares_of_the_highest_filled_state_percent": {"Eu 4f": 98, "O 2p": 2}, "shares_of_the_lowest_empty_state_percent": {"Eu 5d": 19, "C 2p": 3, "the rest": 78}, "other_spins_edge_below_the_valence_band_top_eV": 3.97, "other_spins_edge_above_the_conduction_band_bottom_eV": 0.22, "top_and_bottom_have_opposite_spins": false}, "ground_state": {"method": "r²SCAN", "program": "our DFT code", "energy_above_hull_meV_per_atom": 4, "magnetic_order": "ferromagnetic", "kind_of_order_is_decided_in_this_method": false}, "notes_on_the_results": {"notes": ["What a shell has below the lowest energy that is counted, as in the 2s bands of N, O and F, is left out, so its count can be short. That limit may run through a band here, so the marks and centres of C 2p and O 2p may depend on it.", "The highest energy at which Rb 4p holds most of the states is −13.03 eV, and the next band begins 0.75 eV above that.", "The rest of the states lies in shells that aren't named, such as most elements' outer s, or in no orbital, as between the atoms. At the conduction-band bottom it is so large that the named shells are a poor description. Most metals' empty p shells aren't projected on, so their neighbours' counts and shares take in part of that weight.", "The remaining notes are on the crystal's structure and ground state.", "The magnetic order is undecided, since the lowest states are too close to rank with confidence.", "The gap depends on the order: in r²SCAN and on the same k-points, another state, with opposed spins and no net moment, has a gap that is 0.07 eV wider."]}, "run_times": {"this_property": ["Our DFT code, r²SCAN single point with density of states (11 atoms, 6×6×6 k-mesh, 12×12×12 k-mesh for the density of states, spin-polarised): 18 s on 16 vCPUs (AMD EPYC)."]}}